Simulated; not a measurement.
{"formula": "C8H8ClNO", "space_group": "Cc", "property": "refractive index and optical absorption", "method": {"name": "r²SCAN+rVV10 by independent particles, moved to HSE06's gap, without excitons, local fields, phonons or spin–orbit coupling", "program": "dft", "known_error": "In our tests on three crystals of molecules or rare-gas atoms the refractive index was 6 to 9% too high, partly because their relaxed cells are denser than the measured ones."}, "notes": ["Local fields, which are strong in a molecule or a molecular ion, would lower the index most along its bonds, and can halve the birefringence, though they hardly changed a carbonate's.", "The onsets rest on HSE06's gap, which is too narrow in such crystals, and leave out excitons, which lower a real edge and so take back much of that error, or reverse it. In our two tests, that gap lay 0.3 and 0.4 eV above the measured edge of absorption.", "Coordinates of k are in the reciprocal axes of the conventional cell.", "The remaining notes are on the crystal's structure and ground state.", "In a crystal of molecules, the gap in r²SCAN+rVV10 was typically 35 to 45% narrower than by G₀W₀ in our tests."], "structure": {"cell": {"a": 4.91, "b": 18.236, "c": 8.577, "beta": 98.08}, "sites": [["C", "4a", 0, 0.0189, 0], ["C", "4a", 0.0738, 0.1197, 0.8296], ["C", "4a", 0.1561, 0.2614, 0.4728], ["C", "4a", 0.2374, 0.0383, 0.0994], ["C", "4a", 0.2616, 0.1989, 0.3798], ["C", "4a", 0.3123, 0.1392, 0.9301], ["C", "4a", 0.3951, 0.098, 0.0658], ["C", "4a", 0.4187, 0.4399, 0.365], ["H", "4a", 0.0123, 0.1518, 0.724], ["H", "4a", 0.0805, 0.3878, 0.6428], ["H", "4a", 0.0966, 0.1599, 0.3425], ["H", "4a", 0.2328, 0.4542, 0.2871], ["H", "4a", 0.3005, 0.0067, 0.2054], ["H", "4a", 0.3393, 0.2193, 0.2749], ["H", "4a", 0.3774, 0.4726, 0.0277], ["H", "4a", 0.3972, 0.2188, 0.7727], ["O", "4a", 0.2397, 0.2734, 0.6125], ["N", "4a", 0.46, 0.1995, 0.8843], ["Cl", "4a", 0.0336, 0.3498, 0.9936]], "relaxed_in": "r²SCAN+rVV10", "starting_structure": "a measured one from the Crystallography Open Database"}, "values": {"refractive_index_at_long_wavelengths": 1.76, "electronic_permittivity": 3.09, "refractive_index_at_589_nm": 1.8, "refractive_index_at_589_nm_by_polarisation": {"at 37° from c": 1.67, "along b": 1.81, "at 45° from a": 1.92}, "birefringence_at_long_wavelengths": 0.227, "birefringence_at_589_nm": 0.251, "abbe_number": 22, "onset_of_direct_absorption_at_1_per_μm_eV": 4.6, "onset_above_band_gap_eV": 0.05, "onset_of_direct_absorption_at_10_per_μm_eV": 4.63, "direct_absorption_at_589_nm_per_μm": 0, "efficiency_of_an_ideal_solar_cell_0.5_μm_thick_by_direct_absorption_percent": 0.0}, "ground_state": {"method": "r²SCAN+rVV10", "program": "dft", "energy_above_hull_meV_per_atom": 234, "magnetic_order": "none"}, "notes_on_the_results": {"notes": ["Every transition is moved up by 0.77 eV, which makes the least direct gap 4.60 eV, as in HSE06. The band gap in HSE06 is 4.55 eV, and without phonons nothing is absorbed between the two.", "The transition across r²SCAN+rVV10's least direct gap, at the zone-boundary point k = (0.5, 0.5, 0), is allowed: its Kane energy 2|p|²/m is 1.33 eV, as a mean over polarisations.", "The polarisations' onsets lie close together: their spread, from where one reaches 1 per μm to where all do, is 0.05 eV.", "Up to 12 eV, the mean ε₂, smoothed by 0.1 eV, has 5 peaks, of which the lowest in energy and the most prominent are 5.6 at 5.0 eV, 2.9 at 5.7 eV, 2.3 at 7.2 eV and 3.7 at 10.9 eV.", "The remaining notes are on the crystal's structure and ground state.", "Its volume ends 8% smaller than in the measured structure from which it began. The calculation leaves out thermal and zero-point expansion."]}, "run_times": {"this_property": ["HSE06 single point with band energies (38 atoms, 15 k-points, bands at 7 k-points): 25 s on 16 vCPUs (AMD EPYC).", "r²SCAN+rVV10 single point with independent-particle optics (38 atoms, 48 k-points, 12-point k-mesh for the optics, 151 bands, k·p interpolation between the k-points): 49 s on 16 vCPUs (Intel Xeon).", "r²SCAN+rVV10 single point with independent-particle optics (38 atoms, 48 k-points, 1 k-point for the optics, 58 empty bands): 25 s on 16 vCPUs (AMD EPYC).", "Together these used 26 vCPU-minutes."]}}